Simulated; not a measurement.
{"formula": "Cr3B7O13I", "space_group": "F-43c", "property": "band gap", "method": {"name": "HSE06, without phonons or spin–orbit coupling, but for the values that name the coupling", "program": "dft", "known_error": "In our tests on 44 magnetic insulators of 3d metals, HSE06 missed the measured gap, mostly an edge of absorption, by 0.7 eV on average, and was usually too wide."}, "notes": ["Excitations within a partly filled d shell can absorb light far below this gap.", "That is with the moments along c, and is only an estimate, since a magnet's band edges may be other states in the two methods.", "The remaining notes are on the crystal's structure and ground state.", "r²SCAN+U can choose the wrong magnetic order, or give one to a crystal that really has none."], "caution": "The crystal's structure or ground state is in some doubt; see the notes after the results.", "structure": {"cell": {"a": 12.191}, "sites": [["Cr", "24c", 0, 0.25, 0.25], ["B", "24d", 0.25, 0, 0], ["B", "32e", 0.0798, 0.0798, 0.0798], ["O", "8a", 0, 0, 0], ["O", "96h", 0.0193, 0.0958, 0.6795], ["I", "8b", 0.25, 0.25, 0.25]], "relaxed_in": "r²SCAN+U (U = 1 eV on Cr)", "starting_structure": "a measured one from the Crystallography Open Database"}, "values": {"band_gap_eV": 3.84, "gap_type": "indirect", "valence_top_at": "L", "conduction_bottom_at": "X", "least_direct_gap_eV": 3.88, "least_direct_gap_at": "L", "band_gap_with_spin_orbit_eV": 3.82, "sizes_of_the_largest_moments_within_atomic_spheres_μB": {"Cr": 3.17}}, "ground_state": {"method": "r²SCAN+U", "program": "dft", "energy_above_hull_meV_per_atom": 0, "band_gap_eV": 2.08, "band_gap_with_spin_orbit_eV": 2.05, "magnetic_order": "antiferromagnetic"}, "notes_on_the_results": {"notes": ["The gap with spin–orbit coupling is HSE06's, less the 0.02 eV that the coupling takes from the gap in r²SCAN+U on this structure.", "The remaining notes are on the crystal's structure and ground state.", "The lowest calculated mixture of competing phases rests on the fitted energy of Cr, with which that metal's compounds are usually off by 0.1 eV for each of its atoms, and seldom by over 0.3. Alloys and other metal-rich compounds of Cr are left out in r²SCAN+U, and one of them might lower the mixture."]}, "run_times": {"this_property": ["HSE06 single point with band energies (48 atoms, 16 k-points, bands at 2 k-points, spin-polarised): 93 s on 16 vCPUs (AMD EPYC)."]}}